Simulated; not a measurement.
{"material": "amorphous Si₅₉La₂₁Al₂₀ oxynitride with 58% N", "family": "silicate glasses and oxynitrides", "design": {"base": "Si", "second": "La", "second_percent": 21, "third": "Al", "third_percent": 20, "fourth": null, "fourth_percent": 0, "nitrogen": 58}, "nominal_atomic_percent": {"Al": 8.36, "La": 8.78, "N": 33.75, "O": 24.44, "Si": 24.67}, "method": "One cell of this glass, which learned potentials quenched from the melt and DFT then relaxed. One cell's values scatter about the glass's. Springs kept the hot anions from pairing. So fast a quench leaves more disorder than a real glass has, and the composition may really crystallise or unmix. VASP then calculated the cells in r²SCAN+rVV10 at one k-point, without spin. A cell counts as relaxed if no force is over 0.15 eV/Å. A learned potential proposes how the ions follow a strain or a field, and directions in which it slides are pinned. That can leave one cell's modulus a fifth too high. The moduli are Voigt's averages, an upper bound. Neighbours are counted within 1.32 times the cation's usual distance to its three nearest anions, and their means are over the cations. The mean bond length averages each kind of bond's median. The formation energy is from the elements' crystals and molecules, whose runs had their own cutoff and k-meshes, with no correction. The electrons' responses are plain r²SCAN's. The spectrum is of independent electrons on a finer mesh, with the empty bands raised by HSE06's shift. Tauc's line is fitted where α is 30,000 to 200,000 per cm, and no gap is given where it ends well below the cells' lowest transitions. The index is at 633 nm, from ε∞ in a finite field, with that spectrum's dispersion.", "check_against_measurements": {"summary": "Against measurements on dense films and bulk glasses of oxides and oxynitrides, this method's mean error, and its root-mean-square error in a change, were: density 1% low and 5% (45 cases); Young's modulus 18% low and 21% (29 cases); index 1% high and 3% (34 cases); dielectric constant κ 3% low and 37% (76 cases); Tauc gap 13% low and 23% (31 cases, and 1 with no value). Over amorphous materials of all sorts, they were 1% high and 2% for 50 bond lengths, and 1% high and 13% for 53 coordination numbers. No formation energy or thermal conductivity was compared.", "properties": {"density": {"bar": "met", "least_change_taken_as_resolved": "12%"}, "Young's modulus": {"bar": "missed, with an error in a change of 21% (23% among films), against a bar of 11% and 64% for predicting no change", "least_change_taken_as_resolved": "26%"}, "refractive index": {"bar": "missed, with an error in a change of 4.1% among films, against a bar of 3.5% and 19% for predicting no change", "least_change_taken_as_resolved": "7%"}, "dielectric constant κ": {"bar": "missed, with an error in a change of 37% (45% among films), against a bar of 15% and 90% for predicting no change", "least_change_taken_as_resolved": "45%"}, "Tauc gap": {"bar": "missed, with an error in a change of 23%, against a bar of 9% and 39% for predicting no change", "least_change_taken_as_resolved": "26%"}, "mean bond length": {"bar": "missed, with an error in a change of 2.7% among films, against a bar of 2% and 22% for predicting no change", "least_change_taken_as_resolved": "4%"}, "mean coordination number": {"bar": "missed, with an error in a change of 13% (15% among films), against a bar of 10% and 69% for predicting no change", "least_change_taken_as_resolved": "17%"}}}, "atoms_in_the_cell": {"Al": 8, "La": 9, "N": 33, "O": 24, "Si": 24}, "density_g_per_cm3": 4.01, "youngs_modulus_gpa": 150.093, "mean_coordination": 4.805, "mean_bond_length_angstrom": 2.034, "formation_energy_ev_per_atom": -2.07, "static_dielectric_constant": 12.585, "refractive_index": 2.001, "tauc_gap_ev": 4.333, "bulk_modulus_gpa": 107.527, "shear_modulus_gpa": 59.215, "electronic_dielectric_constant": 3.884, "hse06_gap_between_levels_at_gamma_ev": 4.214, "failures": [], "structure_from_the_learned_potential": {"cubic_cell_side_angstrom": 10.73, "positions_angstrom": {"Al": [[6.423, 1.831, 3.336], [1.356, 3.146, 8.048], [1.327, 0.436, 3.056], [9.844, 5.643, 1.07], [0.058, 1.718, 5.083], [1.963, 8.514, 2.597], [7.783, 4.333, 1.839], [9.093, 8.086, 2.629]], "La": [[6.426, 9.676, 1.599], [5.001, 4.356, 5.256], [7.54, 2.215, 10.269], [10.11, 9.381, 0.112], [3.794, 9.877, 5.223], [4.058, 0.357, 9.255], [9.057, 4.093, 7.565], [0.267, 2.594, 0.678], [6.254, 6.56, 8.938]], "N": [[1.571, 4.996, 8.222], [2.269, 1.638, 8.518], [6.256, 8.904, 8.02], [4.128, 8.211, 10.088], [0.611, 5.478, 10.652], [1.274, 3.009, 6.152], [8.709, 6.346, 5.546], [5.168, 0.601, 3.133], [0.179, 10.276, 7.905], [10.481, 2.437, 8.847], [0.482, 5.536, 4.774], [4.31, 4.14, 7.662], [8.821, 9.807, 2.139], [2.863, 9.247, 7.566], [2.728, 3.407, 4.256], [1.711, 0.628, 4.916], [5.14, 3.111, 10.293], [9.304, 1.141, 6.183], [2.31, 7.172, 1.467], [6.606, 2.499, 5.351], [6.228, 5.875, 3.956], [8.018, 1.138, 3.717], [10.571, 1.462, 3.185], [8.699, 8.981, 6.676], [9.761, 6.461, 8.212], [9.144, 5.176, 2.78], [1.377, 7.741, 8.939], [2.55, 1.605, 2.126], [4.082, 1.481, 5.95], [6.332, 5.357, 1.142], [9.255, 3.508, 5.105], [3.731, 5.526, 0.25], [7.036, 4.141, 8.616]], "O": [[4.987, 7.541, 1.882], [3.129, 9.835, 2.935], [6.287, 10.663, 6.099], [7.392, 7.634, 2.472], [6.9, 2.853, 1.99], [0.831, 9.722, 2.113], [7.755, 8.561, 10.183], [4.386, 3.732, 2.194], [9.088, 1.308, 1.001], [8.367, 0.019, 8.584], [0.39, 7.916, 6.359], [6.273, 6.038, 6.598], [2.095, 7.917, 4.311], [6.526, 8.256, 5.268], [9.772, 7.366, 1.163], [8.911, 4.212, 0.422], [1.861, 4.255, 1.832], [10.275, 7.878, 3.879], [5.785, 1.839, 7.98], [3.8, 6.707, 7.984], [0.783, 0.44, 10.413], [2.822, 5.426, 5.937], [4.198, 10.655, 0.719], [6.434, 0.054, 10.15]], "Si": [[6.954, 9.202, 6.529], [6.976, 6.643, 5.27], [7.181, 9.697, 9.194], [8.291, 2.076, 5.092], [3.849, 7.235, 0.7], [9.454, 7.376, 6.791], [5.699, 1.469, 6.359], [9.339, 10.529, 7.225], [2.902, 3.191, 2.582], [2.066, 5.594, 0.833], [9.512, 5.059, 4.42], [3.137, 7.996, 8.755], [1.194, 8.921, 7.646], [5.475, 3.449, 8.641], [0.752, 0.987, 8.876], [6.222, 6.513, 2.398], [4.945, 4.338, 0.725], [1.694, 4.43, 5.232], [2.581, 1.992, 5.426], [0.699, 7.263, 4.766], [3.116, 5.28, 7.593], [9.164, 0.682, 2.582], [3.824, 0.45, 2.166], [0.576, 6.181, 9.023]]}}, "structure_relaxed_by_dft": {"cubic_cell_side_angstrom": 10.733, "positions_angstrom": {"Al": [[6.42, 1.83, 3.33], [1.342, 3.148, 8.057], [1.332, 0.441, 3.068], [9.854, 5.636, 1.071], [0.052, 1.754, 5.078], [1.944, 8.525, 2.603], [7.791, 4.317, 1.831], [9.102, 8.09, 2.627]], "La": [[6.435, 9.673, 1.594], [4.986, 4.364, 5.252], [7.57, 2.222, 10.264], [10.127, 9.39, 0.111], [3.796, 9.88, 5.208], [4.048, 0.379, 9.258], [9.062, 4.082, 7.561], [0.286, 2.582, 0.702], [6.236, 6.562, 8.951]], "N": [[1.576, 4.987, 8.237], [2.262, 1.644, 8.506], [6.257, 8.919, 8.021], [4.143, 8.216, 10.098], [0.619, 5.459, 10.66], [1.261, 3.018, 6.159], [8.7, 6.345, 5.537], [5.157, 0.595, 3.153], [0.175, 10.275, 7.913], [10.474, 2.426, 8.87], [0.475, 5.54, 4.784], [4.315, 4.146, 7.657], [8.81, 9.807, 2.147], [2.864, 9.263, 7.583], [2.736, 3.415, 4.273], [1.703, 0.64, 4.922], [5.147, 3.117, 10.281], [9.308, 1.141, 6.179], [2.301, 7.186, 1.463], [6.604, 2.508, 5.343], [6.222, 5.879, 3.959], [8.017, 1.137, 3.709], [10.577, 1.473, 3.176], [8.698, 8.98, 6.669], [9.773, 6.45, 8.202], [9.154, 5.157, 2.774], [1.372, 7.743, 8.953], [2.552, 1.618, 2.132], [4.078, 1.481, 5.969], [6.34, 5.35, 1.143], [9.284, 3.493, 5.102], [3.734, 5.525, 0.27], [7.046, 4.152, 8.601]], "O": [[4.988, 7.539, 1.895], [3.119, 9.844, 2.927], [6.285, 10.677, 6.1], [7.41, 7.62, 2.464], [6.912, 2.831, 1.965], [0.816, 9.742, 2.115], [7.752, 8.573, 10.204], [4.399, 3.723, 2.196], [9.114, 1.275, 0.982], [8.373, 0.012, 8.584], [0.388, 7.92, 6.363], [6.254, 6.072, 6.6], [2.101, 7.921, 4.318], [6.519, 8.274, 5.256], [9.799, 7.36, 1.17], [8.926, 4.201, 0.417], [1.862, 4.271, 1.864], [10.288, 7.885, 3.873], [5.799, 1.849, 7.981], [3.791, 6.713, 7.998], [0.825, 0.429, 10.411], [2.822, 5.436, 5.945], [4.205, 10.672, 0.717], [6.443, 0.063, 10.16]], "Si": [[6.95, 9.212, 6.526], [6.967, 6.653, 5.267], [7.181, 9.704, 9.198], [8.287, 2.072, 5.086], [3.848, 7.242, 0.704], [9.443, 7.37, 6.793], [5.697, 1.479, 6.354], [9.347, 10.53, 7.218], [2.912, 3.199, 2.6], [2.066, 5.6, 0.843], [9.509, 5.053, 4.416], [3.135, 8.009, 8.772], [1.195, 8.922, 7.658], [5.482, 3.458, 8.634], [0.752, 0.982, 8.876], [6.23, 6.51, 2.395], [4.958, 4.335, 0.72], [1.692, 4.437, 5.242], [2.578, 1.99, 5.449], [0.7, 7.267, 4.773], [3.118, 5.281, 7.606], [9.174, 0.677, 2.583], [3.824, 0.459, 2.165], [0.58, 6.174, 9.031]]}}, "run_times": ["melt and quench on the learned potential PET-MAD-S 1.6 (with VASP's single points, to correct its pressure), 6 runs (98 to 103 atoms): 7,233 to 7,783 s each on 4 vCPUs (AMD EPYC).", "r²SCAN+rVV10 relaxation in VASP, 6 runs (98 to 103 atoms): 190 to 671 s each on 16 vCPUs (AMD EPYC, Intel Xeon).", "r²SCAN response to a field in VASP, 4 runs (98 to 103 atoms): 1,289 to 1,540 s each on 16 vCPUs (AMD EPYC, Intel Xeon).", "r²SCAN+rVV10 force constants in VASP, 4 runs (98 to 103 atoms): 494 to 725 s each on 16 vCPUs (AMD EPYC, Intel Xeon).", "r²SCAN+rVV10 elastic constants in VASP, 6 runs (98 to 103 atoms): 824 to 974 s each on 16 vCPUs (AMD EPYC, Intel Xeon).", "HSE06 levels in VASP, 4 runs (98 to 103 atoms): 134 to 246 s each on 16 vCPUs (AMD EPYC, Intel Xeon).", "r²SCAN optical spectrum in VASP, 4 runs (98 to 103 atoms): 504 to 797 s each on 16 vCPUs (AMD EPYC, Intel Xeon).", "r²SCAN response to a field in VASP (again, by damped steps, as the Born charges had missed their sum rule) (98 atoms): 1,672 s on 16 vCPUs (Intel Xeon)."]}